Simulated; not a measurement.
{"material": "amorphous ZrO₂", "defect": "interstitial Pt", "method": "These results are calculated by density functional theory, in the hybrid HSE06 unless a key names another functional. The film is modelled by 6 periodic cells, with no surface, which were chosen from 12 for a low energy and a wide gap. First the learned potential PET-MAD-S 1.6 quenched them from the melt at about 70 K/ps, with springs to keep hot anions from pairing. r²SCAN then aged each by keeping whichever of over 100 local disturbances lowered it, and r²SCAN+rVV10 relaxed it to zero stress. Plain r²SCAN then relaxed its atoms once more. Each site is a random hollow of a cell. The film only relaxes about the defect, and isn't melted or annealed with it, so an impurity that was there during growth may be bonded otherwise. The search can move the defect by a bond or more, and to another place at each charge. Our plane-wave PAW DFT code relaxed each charge at fixed volume and spin, first in r²SCAN (500 eV) from distorted starts and from the neighbouring charges' structures, and then in HSE06 (450 eV) from the best of those, at Γ. Spin–orbit coupling and zero-point motion are left out. Charged cells have Kumagai and Oba's correction, and vertical levels that of Gake et al., both in our own code, with the film's dielectric constants from perturbation theory in r²SCAN, at Γ in one to three of its cells.", "known_error": "In our tests, mostly on vacancies, H and main-group guests in oxides and nitrides, a site's thermodynamic level in HSE06 moved by 0.05 eV in VASP at the same structures (root mean square), by 0.2 in a cell four times as large, and by 0.2 with 60% more starts, which moved a mean of six sites by 0.1. Most hardly moved, and a few by 1 eV or more. Those starts moved HSE06's vertical levels by 0.4 eV, and formation energies in both HSE06 and r²SCAN by 0.2, apart from two sites in Si₃N₄. Where we compared them, HSE06's gaps of such cells lay from about 1.5 eV under measured ones (SiO₂ and AlN) to about 1 over (Nb₂O₅), so whether a level near an edge is in a real film's gap isn't settled.", "check_against_measurements": "In HSE06, eleven vertical levels in amorphous oxides were 0.9 eV from measured absorption, photoemission and detrapping energies (root mean square), which misses our bar of 0.6, though an absorption also has the attraction that these leave out. The error in a change was 1.2 eV, against 2.1 for predicting none. HSE06's thermodynamic levels in two silicate glasses failed against redox potentials in melts: under 80% of pairs were in order, and changes were worse than predicting none. A melt compensates each charge and these cells don't, and the errors follow the defect's charge, by about 1 eV for each unit.", "definitions": "A level is the Fermi level at which two relaxed charges are equal in energy, whatever barrier lies between them. A vertical level keeps the atoms of its first charge, and has no attraction between electron and hole. Each method's edges are its own highest filled and lowest empty levels of the same cell with nothing added. They can be tail states, and they and the film's own traps can lie on the miscoordinated atoms that a fast quench leaves. U is the level at which a charge gains an electron less that at which it loses one. It is given only at sites where every carrier is on or beside the defect, and the spin on the Pt changes in both steps with no bond between anions made or broken, so its mean needn't be the difference of the mean levels. A carrier counts as spread if under about half of it lies in a sphere of 15 atoms' volume. So small a cell can't hold a shallow, hydrogen-like state. A state with no unpaired electron is spin-restricted. Each method has its own state of each charge, which is the lowest that it found, except that one with a spread carrier has to be 0.7 eV lower to count, and one with a carrier trapped elsewhere 0.5 eV. Charges that weren't tried can be lower, as the film itself can trap further carriers. A bond is any contact within 0.45 Å of the covalent radii's sum that no third atom bridges at over 80°. Formation energies have the Fermi level at the method's own valence edge, and exchange atoms with fcc Pt. They leave out what the glass itself gained, where undoing the defect shows a gain. If the Pt held all the change, its formal valence would be the charge. An atom's spin or share is that in its Voronoi cell.", "charges_tried": ["+4", "+3", "+2", "+1", "0", "−1"], "site": "4 of 6", "place_angstrom": [5.56, 4.64, 2.37], "the_host_cells_atoms_by_number_of_bonds_in_r2scan": {"O": {"2": 1, "3": 39, "4": 31, "5": 1}, "Zr": {"5": 1, "6": 10, "7": 18, "8": 6, "9": 1}}, "structure_before_relaxing_made_from_the_r2scan_host": {"lattice_angstrom": [[11.041, -0.107, 0.122], [-0.105, 10.782, 0.028], [0.122, 0.026, 10.953]], "positions_angstrom": {"O1": [5.51, 8.08, 8.32], "O2": [8.86, 9.59, 6.84], "O3": [7.61, 2.28, 3.08], "O4": [1.16, 2.98, 8.62], "O5": [11.15, 0.5, 3.02], "O6": [10.38, 8.75, 3.16], "O7": [1.52, 3.02, 2.98], "O8": [6.47, 6.99, 5.69], "O9": [3.62, 4.67, 4.07], "O10": [1.68, 5.75, 6.64], "O11": [10.13, 2.62, 3.97], "O12": [0.01, 10.02, 5.31], "O13": [8.97, 2.96, 6.81], "O14": [3.44, 6.19, 1.74], "O15": [5.95, 10.81, 1.0], "O16": [10.96, 1.45, 0.61], "O17": [1.36, 7.7, 2.43], "O18": [6.65, 10.37, 7.87], "O19": [3.98, 9.47, 10.57], "O20": [6.3, 4.5, 7.44], "O21": [0.98, 7.93, 10.6], "O22": [0.72, 5.46, 1.34], "O23": [4.55, 5.43, 10.55], "O24": [4.47, 9.23, 6.11], "O25": [5.47, 8.26, 1.84], "O26": [9.02, 11.32, 9.09], "O27": [6.74, 1.75, 6.03], "O28": [7.2, 5.17, 1.77], "O29": [3.93, 6.95, 5.13], "O30": [5.68, 6.32, 3.46], "O31": [2.52, 0.99, 10.52], "O32": [7.64, -1.32, 10.39], "O33": [5.76, 2.84, 0.75], "O34": [9.82, 8.29, 8.94], "O35": [1.56, 7.88, 5.03], "O36": [2.75, 9.08, 8.3], "O37": [1.91, 10.08, 1.52], "O38": [4.08, 3.5, 6.29], "O39": [7.22, 4.72, 9.86], "O40": [0.88, 5.55, 4.19], "O41": [8.94, 8.22, 0.98], "O42": [7.56, 8.13, 3.37], "O43": [6.88, 9.59, 5.28], "O44": [6.84, 4.45, 4.73], "O45": [9.06, 0.79, 5.12], "O46": [0.67, 7.89, 7.31], "O47": [8.34, 10.53, 2.71], "O48": [5.5, -0.41, 3.36], "O49": [9.83, 6.15, 10.54], "O50": [5.21, 0.97, 9.47], "O51": [3.99, 3.34, 8.91], "O52": [4.86, 1.91, 4.15], "O53": [9.47, 3.35, 9.7], "O54": [9.57, 6.08, 2.7], "O55": [1.84, 5.56, 9.3], "O56": [7.26, 2.23, 8.6], "O57": [9.19, 7.46, 5.36], "O58": [6.47, 7.07, 10.67], "O59": [8.13, 1.59, 0.54], "O60": [2.18, 0.72, 4.27], "O61": [10.13, 5.5, 7.65], "O62": [3.83, 1.21, 1.72], "O63": [4.37, 0.84, 7.04], "O64": [9.39, 4.86, 4.84], "O65": [3.43, 8.74, 3.34], "O66": [2.5, 3.34, 0.59], "O67": [1.54, 2.87, 5.88], "O68": [10.7, 0.94, 7.19], "O69": [9.55, 3.51, 1.63], "O70": [7.68, 6.7, 8.24], "O71": [0.52, 10.59, 9.18], "O72": [4.08, 5.98, 7.49], "Zr73": [10.72, 9.62, 7.65], "Zr74": [2.8, 7.58, 6.77], "Zr75": [7.3, 9.25, 1.59], "Zr76": [3.0, 2.78, 4.47], "Zr77": [8.45, 4.33, 8.25], "Zr78": [0.15, 6.69, 9.0], "Zr79": [5.44, 2.51, 7.7], "Zr80": [7.26, 0.61, 10.04], "Zr81": [8.38, 7.53, 10.12], "Zr82": [1.66, 1.44, 1.62], "Zr83": [7.89, 3.7, 0.48], "Zr84": [10.78, 4.38, 3.03], "Zr85": [10.85, 1.71, 9.5], "Zr86": [5.32, 11.05, 5.41], "Zr87": [4.04, 9.83, 1.67], "Zr88": [5.87, 1.57, 2.38], "Zr89": [5.1, 5.24, 5.52], "Zr90": [5.41, 8.26, 4.19], "Zr91": [10.85, 6.29, 5.84], "Zr92": [1.23, 9.45, 3.61], "Zr93": [1.96, 9.71, 10.28], "Zr94": [7.88, 6.15, 3.91], "Zr95": [2.4, 4.1, 7.58], "Zr96": [9.0, 9.47, 4.52], "Zr97": [2.4, 5.25, 0.23], "Zr98": [5.48, 6.19, 1.32], "Zr99": [2.59, 6.54, 3.58], "Zr100": [8.26, 3.01, 4.91], "Zr101": [0.26, 1.38, 5.06], "Zr102": [9.49, 1.45, 2.2], "Zr103": [7.15, 8.35, 7.05], "Zr104": [4.1, 2.28, 10.67], "Zr105": [10.69, 7.28, 1.55], "Zr106": [8.44, 0.9, 7.16], "Zr107": [4.62, 9.93, 8.41], "Zr108": [5.67, 6.0, 8.92], "Pt109": [5.56, 4.64, 2.37]}}, "gap_in_hse06_ev": 4.98, "gap_in_r2scan_ev": 3.82, "levels": [{"charges": "+4/+3", "above_valence_edge_in_hse06_ev": 0.86, "below_conduction_edge_in_hse06_ev": 4.12, "above_valence_edge_in_r2scan_ev": 0.24}, {"charges": "+3/+2", "above_valence_edge_in_hse06_ev": 0.81, "below_conduction_edge_in_hse06_ev": 4.17, "above_valence_edge_in_r2scan_ev": 0.23}, {"charges": "+2/+1", "above_valence_edge_in_hse06_ev": 2.64, "below_conduction_edge_in_hse06_ev": 2.34, "above_valence_edge_in_r2scan_ev": 1.59}, {"charges": "+1/0", "above_valence_edge_in_hse06_ev": 1.84, "below_conduction_edge_in_hse06_ev": 3.14, "above_valence_edge_in_r2scan_ev": 0.99}, {"charges": "0/−1", "above_valence_edge_in_hse06_ev": 4.4, "below_conduction_edge_in_hse06_ev": 0.57, "above_valence_edge_in_r2scan_ev": 3.49}, {"charges": "+4/+2", "above_valence_edge_in_hse06_ev": 0.84, "below_conduction_edge_in_hse06_ev": 4.14, "above_valence_edge_in_r2scan_ev": 0.23}, {"charges": "+2/0", "above_valence_edge_in_hse06_ev": 2.24, "below_conduction_edge_in_hse06_ev": 2.74, "above_valence_edge_in_r2scan_ev": 1.29}], "vertical_levels": [{"from_charge": "+4", "to_charge": "+3", "above_valence_edge_in_hse06_ev": 3.24, "below_conduction_edge_in_hse06_ev": 1.74}, {"from_charge": "+3", "to_charge": "+4", "above_valence_edge_in_hse06_ev": -0.69, "below_conduction_edge_in_hse06_ev": 5.67, "notes_on_hse06": ["Here it lies within the valence band."]}, {"from_charge": "+3", "to_charge": "+2", "above_valence_edge_in_hse06_ev": 1.74, "below_conduction_edge_in_hse06_ev": 3.24}, {"from_charge": "+2", "to_charge": "+3", "above_valence_edge_in_hse06_ev": -0.09, "below_conduction_edge_in_hse06_ev": 5.07, "notes_on_hse06": ["Here it lies within the valence band."]}, {"from_charge": "+2", "to_charge": "+1", "above_valence_edge_in_hse06_ev": 4.63, "below_conduction_edge_in_hse06_ev": 0.34}, {"from_charge": "+1", "to_charge": "+2", "above_valence_edge_in_hse06_ev": 0.17, "below_conduction_edge_in_hse06_ev": 4.81}, {"from_charge": "+1", "to_charge": "0", "above_valence_edge_in_hse06_ev": 3.18, "below_conduction_edge_in_hse06_ev": 1.8}, {"from_charge": "0", "to_charge": "+1", "above_valence_edge_in_hse06_ev": 0.83, "below_conduction_edge_in_hse06_ev": 4.14}, {"from_charge": "−1", "to_charge": "0", "above_valence_edge_in_hse06_ev": 2.26, "below_conduction_edge_in_hse06_ev": 2.72}], "u_by_charge_in_hse06_ev": {"+3": -0.05, "+2": 1.83, "+1": -0.8, "0": 2.56}, "states_in_hse06": [{"charge": "+4", "unpaired_electrons": 0, "carriers": "on or beside the defect", "lowest_of_the_charges_tried_at_fermi_levels": "below 0.84 eV", "formation_energy_in_r2scan_ev": -0.99, "correction_included_in_hse06_ev": 2.39, "bonds_of_the_added_Pt": "O at 1.99, O at 1.99, O at 2.01, O at 2.06, O at 2.06, O at 2.08 Å", "other_minima": [{"uncorrected_energy_over_this_in_hse06_ev": 0.72, "unpaired_electrons": 2}], "unpaired_electrons_tried_in_either_method": [0, 2, 4], "starts": {"HSE06": 2, "r²SCAN": 23}, "largest_force_ev_per_angstrom": 0.016, "relaxed_positions_of_atoms_that_moved_over_0.15_angstrom": {"O3": [7.56, 2.44, 3.07], "O9": [4.15, 4.43, 3.77], "O15": [5.93, 10.52, 0.85], "O23": [4.65, 5.73, 10.57], "O25": [5.37, 8.24, 1.96], "O28": [7.0, 4.87, 2.01], "O29": [3.84, 6.83, 5.04], "O30": [5.82, 6.38, 3.57], "O32": [7.66, -1.42, 10.2], "O33": [5.61, 2.87, 1.17], "O41": [9.17, 8.47, 0.83], "O47": [8.04, 10.68, 2.61], "O52": [5.04, 1.98, 4.01], "O58": [7.06, 7.12, 11.41], "O59": [7.88, 1.6, 0.58], "O62": [3.9, 1.03, 1.67], "Zr75": [7.3, 9.0, 1.44], "Zr80": [7.25, 0.49, 9.95], "Zr81": [8.53, 7.52, 10.05], "Zr88": [6.17, 1.08, 2.28], "Zr94": [7.98, 6.28, 4.06], "Zr99": [2.45, 6.62, 3.49], "Zr100": [8.4, 2.98, 4.98], "Pt109": [5.91, 3.6, 3.1]}}, {"charge": "+3", "unpaired_electrons": 1, "carriers": "on or beside the defect", "formation_energy_in_r2scan_ev": -0.75, "correction_included_in_hse06_ev": 1.55, "bonds_of_the_added_Pt": "O at 1.91, O at 1.96, O at 1.96, O at 1.99 Å", "atoms_with_most_spin": [{"atom": "Pt109", "spin": 0.52}, {"atom": "O33", "spin": 0.22, "from_the_added_atom_angstrom": 1.9, "bonds": "Pt at 1.91, Zr at 2.07, Zr at 2.22 Å"}, {"atom": "O9", "spin": 0.1, "from_the_added_atom_angstrom": 2.0, "bonds": "Pt at 1.96, Zr at 2.15, Zr at 2.30, Zr at 2.67 Å"}], "other_minima": [{"uncorrected_energy_over_this_in_hse06_ev": 0.07, "unpaired_electrons": 1}], "unpaired_electrons_tried_in_either_method": [1, 3], "starts": {"HSE06": 2, "r²SCAN": 21}, "largest_force_ev_per_angstrom": 0.032, "relaxed_positions_of_atoms_that_moved_over_0.15_angstrom": {"O9": [3.98, 4.41, 3.82], "O14": [3.4, 6.37, 1.62], "O23": [4.47, 5.65, 10.4], "O24": [4.44, 9.12, 5.96], "O28": [6.92, 5.02, 1.39], "O29": [3.95, 6.8, 4.99], "O30": [5.83, 6.18, 3.3], "O33": [5.22, 2.96, 1.27], "O39": [7.27, 4.7, 9.72], "O40": [1.05, 5.54, 4.21], "O44": [7.02, 4.56, 4.84], "O49": [9.69, 6.08, 10.53], "O52": [4.81, 1.75, 4.29], "O53": [9.61, 3.44, 9.55], "O58": [6.53, 7.16, 10.48], "O59": [7.99, 2.03, 0.54], "O64": [9.59, 4.92, 4.91], "O69": [9.75, 3.53, 1.66], "Zr80": [7.33, 0.81, 10.15], "Zr81": [8.41, 7.71, 10.06], "Zr83": [8.46, 4.11, 0.24], "Zr86": [5.34, 10.97, 5.54], "Zr88": [5.87, 1.47, 2.56], "Zr91": [11.02, 6.29, 5.87], "Zr94": [8.08, 6.28, 4.18], "Zr98": [5.37, 6.48, 1.03], "Zr99": [2.57, 6.65, 3.45], "Zr104": [3.96, 2.22, 10.67], "Zr107": [4.67, 9.93, 8.58], "Pt109": [5.44, 4.4, 2.52]}}, {"charge": "+2", "unpaired_electrons": 0, "carriers": "on or beside the defect", "lowest_of_the_charges_tried_at_fermi_levels": "above 0.84 eV and below 2.24 eV", "formation_energy_in_r2scan_ev": -0.52, "correction_included_in_hse06_ev": 0.88, "bonds_of_the_added_Pt": "O at 1.99, O at 2.00, O at 2.04, O at 2.05 Å", "other_minima": [{"uncorrected_energy_over_this_in_hse06_ev": 0.55, "unpaired_electrons": 0}], "unpaired_electrons_tried_in_either_method": [0, 2], "starts": {"HSE06": 2, "r²SCAN": 19}, "largest_force_ev_per_angstrom": 0.015, "relaxed_positions_of_atoms_that_moved_over_0.15_angstrom": {"O9": [3.89, 4.48, 3.85], "O14": [3.39, 6.38, 1.62], "O23": [4.46, 5.65, 10.39], "O24": [4.44, 9.15, 5.96], "O28": [6.95, 5.04, 1.37], "O29": [3.95, 6.84, 5.02], "O30": [5.82, 6.21, 3.37], "O33": [5.28, 2.96, 1.13], "O39": [7.27, 4.7, 9.69], "O40": [1.04, 5.54, 4.2], "O44": [7.02, 4.55, 4.84], "O49": [9.7, 6.08, 10.52], "O52": [4.79, 1.79, 4.26], "O53": [9.6, 3.43, 9.53], "O58": [6.51, 7.16, 10.47], "O59": [8.01, 1.98, 0.51], "O62": [3.72, 1.11, 1.78], "O64": [9.58, 4.91, 4.91], "O69": [9.71, 3.54, 1.66], "Zr77": [8.48, 4.37, 8.1], "Zr80": [7.31, 0.77, 10.11], "Zr81": [8.41, 7.68, 10.07], "Zr83": [8.39, 4.04, 0.24], "Zr91": [11.01, 6.29, 5.86], "Zr94": [8.07, 6.28, 4.18], "Zr98": [5.38, 6.44, 1.03], "Pt109": [5.47, 4.42, 2.54]}}, {"charge": "+1", "unpaired_electrons": 1, "carriers": "on or beside the defect", "formation_energy_in_r2scan_ev": 1.07, "correction_included_in_hse06_ev": 0.39, "bonds_of_the_added_Pt": "O at 2.02, O at 2.08, O at 2.40, Zr at 2.72, Zr at 2.78 Å", "atoms_with_most_spin": [{"atom": "Pt109", "spin": 0.72}, {"atom": "O66", "spin": 0.15, "from_the_added_atom_angstrom": 2.4, "bonds": "Zr at 2.00, Zr at 2.05, Pt at 2.40, Zr at 2.49 Å"}], "other_minima": [{"uncorrected_energy_over_this_in_hse06_ev": 0.1, "unpaired_electrons": 1}], "unpaired_electrons_tried_in_either_method": [1, 3], "starts": {"HSE06": 2, "r²SCAN": 16}, "largest_force_ev_per_angstrom": 0.041, "relaxed_positions_of_atoms_that_moved_over_0.15_angstrom": {"O9": [3.65, 4.61, 3.9], "O14": [3.44, 6.4, 1.68], "O23": [4.54, 5.58, 10.5], "O52": [4.8, 1.78, 4.24], "O66": [2.71, 3.44, 0.72], "Pt109": [4.52, 3.86, 2.24]}}, {"charge": "0", "unpaired_electrons": 0, "carriers": "on or beside the defect", "lowest_of_the_charges_tried_at_fermi_levels": "above 2.24 eV and below 4.40 eV", "formation_energy_in_r2scan_ev": 2.06, "bonds_of_the_added_Pt": "O at 2.04, O at 2.07, Zr at 2.64, Zr at 2.71 Å", "unpaired_electrons_tried_in_either_method": [0, 2], "starts": {"HSE06": 1, "r²SCAN": 16}, "largest_force_ev_per_angstrom": 0.025, "relaxed_positions_of_atoms_that_moved_over_0.15_angstrom": {"O9": [3.7, 4.61, 3.89], "O14": [3.44, 6.34, 1.68], "O28": [7.32, 5.27, 1.73], "O52": [4.78, 1.75, 4.27], "O66": [2.31, 3.27, 0.43], "Pt109": [4.62, 3.85, 2.24]}}, {"charge": "−1", "unpaired_electrons": 1, "carriers": "on or beside the defect", "lowest_of_the_charges_tried_at_fermi_levels": "above 4.40 eV", "formation_energy_in_r2scan_ev": 5.55, "correction_included_in_hse06_ev": -0.24, "bonds_of_the_added_Pt": "O at 2.17, Zr at 2.67, Zr at 2.69, Zr at 2.97, Zr at 3.04 Å", "atoms_with_most_spin": [{"atom": "Pt109", "spin": 0.45}, {"atom": "O33", "spin": 0.15, "from_the_added_atom_angstrom": 2.7, "bonds": "Zr at 2.19, Zr at 2.21, Zr at 2.24, Zr at 2.44 Å"}, {"atom": "O9", "spin": 0.11, "from_the_added_atom_angstrom": 2.2, "bonds": "Zr at 2.10, Pt at 2.17, Zr at 2.21, Zr at 2.26 Å"}], "unpaired_electrons_tried_in_either_method": [1], "starts": {"HSE06": 1, "r²SCAN": 13}, "largest_force_ev_per_angstrom": 0.036, "relaxed_positions_of_atoms_that_moved_over_0.15_angstrom": {"O18": [6.58, 10.39, 7.71], "O23": [4.52, 5.57, 10.48], "O33": [6.04, 2.55, 0.42], "O52": [4.79, 1.8, 4.28], "O59": [8.31, 1.56, 0.54], "O66": [2.27, 3.22, 0.39], "Zr80": [7.22, 0.75, 10.15], "Pt109": [4.43, 3.89, 2.18]}}]}